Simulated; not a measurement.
{"material": "amorphous Al₀.₈Mg₀.₂O₁.₄ on GaN", "family": "amorphous insulators on GaN and silicon carbide", "design": {"channel": "GaN", "host": "Al", "guest": "Mg", "share": 0.2, "nitrogen": 0}, "what": "one cell of amorphous Al₀.₈Mg₀.₂O₁.₄", "formula": "Al40Mg10O70", "method": "Quenched from the melt with the learned potential PET-MAD, which also gave the vibrations, and relaxed with its cell in r²SCAN (our DFT code). The gap with vibrations is from one snapshot, so its difference from the gap at rest is noisy. A gap is at Γ. It passes over one filled level for every 20 anions, and up to as many empty ones that are spread over fewer than ten atoms. Our DFT code is version 0.2.0, and VASP is version 6.6.1, in our patched build r10. PET-MAD gives forces in two ways, as the gradient of its energy and by a quicker direct prediction, which needn't agree with it. This cell was quenched with the gradient, and the glasses in the method's own check against measurements with the direct forces. The optical permittivity is from r²SCAN in VASP.", "check_against_measurements": {"summary": "Barriers for holes were compared with 18 photoemission values from three groups, mostly of simple oxides on GaN. A change of insulator within one group's values was 0.63 eV off, against 1.03 eV for predicting no change, but among the metal oxides alone it was hardly better than predicting no change. Barriers for electrons failed the same check (1.6 eV off, no better than no change), and oxynitrides, the interface's own dipole and the other properties are unchecked.", "properties": {"barrier for holes": {"bar": "missed, with an error in a change of 0.63 eV, where 0.5 was allowed and predicting no change gives 1.03", "least_change_taken_as_resolved": "0.65 eV"}}, "failed": {"barrier for electrons": "an error in a change of 1.63 eV, against a bar of 0.50 and 1.60 for predicting no change"}}, "known_limit": "Against 12 measured cases on GaN and SiC, ten of this method's conduction edges were within about 0.8 eV, as often high as low. MgO's was about 3 eV too low, and that of an oxide of Al and Ti 1.5 eV too high. So a change in the barrier for electrons between insulators was no better than predicting none.", "caveats": ["By our own rule, a cell is partly crystallised if its cations' strongest Bragg peak is over half a perfect crystal's. Glassy ones have 0.15 to 0.4 of it, and some lie between.", "The hybrid's gaps of these glasses can miss those of real films by about 2 eV either way. Silica's is 9.9 eV against a measured 8.9 (Afanas'ev and Stesmans, 2000), and MgO's barriers on GaN are 2.3 eV for holes and 0.1 for electrons, against a measured 1.2 and 2.8 (Supardan and colleagues, 2019)."], "quench_ps": 14.4, "partly_crystallised": false, "density_g_cm3": 2.832, "optical_permittivity_zz": 2.637, "gap_ev": {"r2scan": 4.117, "hse06": 5.198, "dielectric_dependent_pbe0": 7.226, "dielectric_dependent_pbe0_with_vibrations": 7.044}, "cations": {"Al": {"anions_around": 4.25, "median_bond_angstrom": 1.789}, "Mg": {"anions_around": 4.7, "median_bond_angstrom": 2.029}}, "largest_force_left_ev_angstrom": 0.025, "structure_from_learned_potential": {"lattice_angstrom": [[11.261, 0.0, 0.0], [0.0, 11.261, 0.0], [0.0, 0.0, 11.261]], "sites_fractional": [["O", 0.6719, 0.1141, 0.9418], ["Al", 0.3616, 0.7743, 0.4734], ["O", 0.1241, 0.183, 0.9969], ["O", 0.183, 0.6105, 0.9871], ["Al", 0.8534, 0.4761, 0.096], ["O", 0.7285, 0.4689, 0.8168], ["Al", 0.2097, 0.2894, 0.0728], ["Mg", 0.4871, 0.7587, 0.9347], ["O", 0.7945, 0.3443, 0.1636], ["Al", 0.0487, 0.3595, 0.4785], ["O", 0.5566, 0.4785, 0.2173], ["O", 0.6446, 0.8693, 0.6806], ["O", 0.3774, 0.4392, 0.4108], ["Mg", 0.4411, 0.0529, 0.4768], ["O", 0.3868, 0.1988, 0.4116], ["O", 0.9492, 0.443, 0.9712], ["O", 0.8796, 0.7289, 0.0122], ["O", 0.5634, 0.7148, 0.0932], ["Al", 0.8604, 0.8721, 0.9615], ["Al", 0.6661, 0.5518, 0.6898], ["O", 0.0094, 0.1812, 0.2184], ["O", 0.8572, 0.1005, 0.3694], ["O", 0.683, 0.9956, 0.1831], ["O", 0.4403, 0.9017, 0.822], ["O", 0.8732, 0.303, 0.7591], ["Al", 0.0574, 0.4737, 0.2622], ["Al", 0.3177, 0.5371, 0.9112], ["Mg", 0.2584, 0.8345, 0.8515], ["Al", 0.9283, 0.8259, 0.4738], ["Al", 0.1012, 0.4785, 0.0041], ["O", 0.4741, 0.0023, 0.0363], ["Al", 0.4044, 0.0342, 0.9018], ["O", 0.2245, 0.8354, 0.4275], ["Al", 0.1339, 0.8951, 0.3106], ["Al", 0.7274, 0.1554, 0.4483], ["O", 0.9751, 0.8655, 0.3295], ["O", 0.1704, 0.4047, 0.5655], ["Al", 0.7334, 0.7729, 0.7644], ["O", 0.5896, 0.8177, 0.3453], ["Al", 0.7839, 0.4422, 0.4545], ["O", 0.6129, 0.3602, 0.9962], ["O", 0.3338, 0.6002, 0.1781], ["O", 0.3123, 0.483, 0.7601], ["Al", 0.9815, 0.0798, 0.4716], ["O", 0.9237, 0.4701, 0.5278], ["Al", 0.2369, 0.705, 0.1044], ["O", 0.4315, 0.0144, 0.2776], ["Al", 0.99, 0.2162, 0.7057], ["O", 0.8678, 0.8634, 0.802], ["Al", 0.7236, 0.7208, 0.0712], ["Al", 0.4853, 0.5848, 0.1333], ["O", 0.7019, 0.425, 0.5913], ["O", 0.4149, 0.6608, 0.3868], ["O", 1.0, 0.7138, 0.5512], ["O", 0.3501, 0.2846, 0.6313], ["Al", 0.2995, 0.3183, 0.4706], ["Al", 0.2325, 0.366, 0.699], ["O", 0.3594, 0.6803, 0.8349], ["O", 0.5521, 0.2259, 0.201], ["O", 0.3059, 0.6985, 0.5994], ["O", 0.7859, 0.7552, 0.2153], ["O", 0.1341, 0.2609, 0.7637], ["Al", 0.5786, 0.9619, 0.2899], ["Mg", 0.1554, 0.7716, 0.5871], ["O", 0.7855, 0.6549, 0.6662], ["O", 0.5958, 0.2811, 0.7564], ["O", 0.7526, 0.2996, 0.3852], ["Mg", 0.5254, 0.5318, 0.4414], ["Mg", 0.3382, 0.9527, 0.1377], ["O", 0.4362, 0.1844, 0.8682], ["Al", 0.1465, 0.1301, 0.8553], ["Al", 0.1536, 0.1539, 0.2907], ["Al", 0.627, 0.514, 0.9352], ["O", 0.9858, 0.536, 0.7545], ["O", 0.9962, 0.2174, 0.5505], ["O", 0.2519, 0.0212, 0.8767], ["O", 0.6189, 0.0429, 0.4247], ["Mg", 0.9622, 0.7323, 0.1731], ["O", 0.1658, 0.2799, 0.3885], ["O", 0.6309, 0.6671, 0.8398], ["Al", 0.9315, 0.5951, 0.6242], ["Al", 0.5014, 0.9276, 0.6844], ["O", 0.7015, 0.5677, 0.399], ["Al", 0.9914, 0.9275, 0.7231], ["Al", 0.6336, 0.0007, 0.0351], ["O", 0.1238, 0.8507, 0.7375], ["O", 0.1561, 0.5464, 0.3492], ["O", 0.2371, 0.397, 0.9574], ["Mg", 0.641, 0.8796, 0.5064], ["O", 0.2841, 0.2126, 0.1865], ["O", 0.1131, 0.0451, 0.4015], ["O", 0.7816, 0.7982, 0.4587], ["O", 0.9629, 0.3769, 0.3415], ["O", 0.9542, 0.9545, 0.568], ["O", 0.9542, 0.5579, 0.1817], ["O", 0.751, 0.1694, 0.5971], ["O", 0.4553, 0.8832, 0.538], ["Al", 0.461, 0.2136, 0.7114], ["Al", 0.4216, 0.179, 0.2609], ["Al", 0.7313, 0.2959, 0.6798], ["Al", 0.384, 0.61, 0.6951], ["O", 0.7292, 0.5575, 0.0483], ["O", 0.4668, 0.536, 0.9778], ["O", 0.4781, 0.0764, 0.6484], ["O", 0.0145, 0.0758, 0.7783], ["O", 0.7001, 0.8652, 0.9768], ["O", 0.9203, 0.9619, 0.0712], ["O", 0.1803, 0.0059, 0.1995], ["Al", 0.6268, 0.3519, 0.1581], ["Al", 0.5877, 0.2347, 0.9096], ["O", 0.5223, 0.5751, 0.6301], ["O", 0.3162, 0.8146, 0.0287], ["Al", 0.7104, 0.7165, 0.3451], ["Al", 0.3078, 0.5575, 0.334], ["Al", 0.8871, 0.4466, 0.8269], ["Al", 0.8798, 0.2584, 0.2763], ["Mg", 0.048, 0.0665, 0.0964], ["Mg", 0.8435, 0.951, 0.235], ["O", 0.1201, 0.4004, 0.1403], ["O", 0.1338, 0.7713, 0.1961]]}, "structure_after_r2scan": {"lattice_angstrom": [[10.961, 0.067, -0.195], [0.067, 11.271, 0.085], [-0.195, 0.085, 11.597]], "sites_fractional": [["O", 0.6783, 0.1148, 0.9532], ["Al", 0.3564, 0.772, 0.4794], ["O", 0.1297, 0.1856, 0.9904], ["O", 0.1789, 0.6159, 0.9948], ["Al", 0.8548, 0.4705, 0.088], ["O", 0.728, 0.4668, 0.8177], ["Al", 0.2168, 0.2894, 0.0683], ["Mg", 0.4939, 0.76, 0.9314], ["O", 0.7933, 0.3448, 0.1613], ["Al", 0.0456, 0.3606, 0.4752], ["O", 0.5584, 0.4747, 0.203], ["O", 0.6487, 0.8672, 0.6756], ["O", 0.3821, 0.4374, 0.4082], ["Mg", 0.4398, 0.0492, 0.4742], ["O", 0.3894, 0.1984, 0.4091], ["O", 0.9489, 0.4368, 0.9675], ["O", 0.8832, 0.737, 0.0254], ["O", 0.5622, 0.7159, 0.0904], ["Al", 0.8573, 0.8758, 0.9655], ["Al", 0.6666, 0.5482, 0.6934], ["O", 0.9957, 0.1738, 0.2172], ["O", 0.8583, 0.1073, 0.3745], ["O", 0.6913, 0.9944, 0.1891], ["O", 0.4474, 0.9032, 0.8203], ["O", 0.8765, 0.303, 0.7535], ["Al", 0.067, 0.4619, 0.2598], ["Al", 0.3086, 0.5405, 0.913], ["Mg", 0.2505, 0.8347, 0.858], ["Al", 0.9278, 0.8247, 0.4696], ["Al", 0.0947, 0.4866, 0.0248], ["O", 0.4734, 0.0049, 0.0364], ["Al", 0.4069, 0.0303, 0.9001], ["O", 0.2177, 0.8377, 0.4333], ["Al", 0.1334, 0.8972, 0.3112], ["Al", 0.7257, 0.1572, 0.4489], ["O", 0.9701, 0.872, 0.3295], ["O", 0.1723, 0.4055, 0.5587], ["Al", 0.7358, 0.768, 0.7616], ["O", 0.5859, 0.8181, 0.3425], ["Al", 0.7723, 0.4412, 0.4586], ["O", 0.6098, 0.3584, 0.9901], ["O", 0.3381, 0.6075, 0.1811], ["O", 0.3059, 0.4846, 0.7649], ["Al", 0.9865, 0.0796, 0.4746], ["O", 0.9197, 0.4679, 0.5245], ["Al", 0.2352, 0.7117, 0.107], ["O", 0.433, 0.0163, 0.2746], ["Al", 0.9933, 0.2179, 0.6982], ["O", 0.8652, 0.8633, 0.8084], ["Al", 0.7258, 0.7177, 0.0776], ["Al", 0.4863, 0.5855, 0.1262], ["O", 0.6952, 0.423, 0.5938], ["O", 0.4127, 0.6604, 0.3985], ["O", 0.0013, 0.7102, 0.549], ["O", 0.3569, 0.2906, 0.6262], ["Al", 0.3019, 0.3192, 0.4675], ["Al", 0.2352, 0.3688, 0.6924], ["O", 0.3505, 0.6841, 0.838], ["O", 0.5549, 0.2233, 0.1999], ["O", 0.3034, 0.7014, 0.6044], ["O", 0.7858, 0.716, 0.223], ["O", 0.1417, 0.2594, 0.7574], ["Al", 0.5842, 0.9627, 0.2911], ["Mg", 0.1521, 0.7817, 0.5932], ["O", 0.7862, 0.6507, 0.6676], ["O", 0.6017, 0.2719, 0.7569], ["O", 0.7477, 0.3024, 0.3863], ["Mg", 0.5179, 0.5324, 0.4696], ["Mg", 0.3364, 0.9581, 0.1353], ["O", 0.4376, 0.1789, 0.8599], ["Al", 0.1472, 0.1324, 0.8532], ["Al", 0.1513, 0.1554, 0.2896], ["Al", 0.6259, 0.5143, 0.9316], ["O", 0.99, 0.5283, 0.7481], ["O", 0.0007, 0.2176, 0.5482], ["O", 0.2499, 0.018, 0.8768], ["O", 0.6212, 0.0402, 0.4248], ["Mg", 0.9621, 0.726, 0.183], ["O", 0.1635, 0.2829, 0.3836], ["O", 0.6329, 0.6702, 0.8388], ["Al", 0.9334, 0.5912, 0.6204], ["Al", 0.5021, 0.9259, 0.6828], ["O", 0.6851, 0.5655, 0.4095], ["Al", 0.9834, 0.9303, 0.7242], ["Al", 0.6367, 0.0023, 0.0438], ["O", 0.1184, 0.8511, 0.7398], ["O", 0.1587, 0.5477, 0.3416], ["O", 0.2357, 0.4055, 0.9663], ["Mg", 0.6392, 0.8728, 0.5049], ["O", 0.2841, 0.2097, 0.1862], ["O", 0.1164, 0.0488, 0.4009], ["O", 0.7798, 0.7874, 0.4591], ["O", 0.9605, 0.3809, 0.3378], ["O", 0.9555, 0.952, 0.5663], ["O", 0.9772, 0.548, 0.1564], ["O", 0.7522, 0.1699, 0.5938], ["O", 0.4542, 0.8808, 0.5389], ["Al", 0.4631, 0.2079, 0.7084], ["Al", 0.4246, 0.1791, 0.2629], ["Al", 0.7315, 0.2917, 0.6771], ["Al", 0.3773, 0.6131, 0.7053], ["O", 0.7317, 0.5581, 0.04], ["O", 0.465, 0.5408, 0.9747], ["O", 0.4747, 0.0737, 0.643], ["O", 0.0124, 0.0785, 0.7729], ["O", 0.6958, 0.8668, 0.9864], ["O", 0.9198, 0.9742, 0.0638], ["O", 0.1761, 0.0089, 0.2031], ["Al", 0.6234, 0.3488, 0.1488], ["Al", 0.5916, 0.2322, 0.907], ["O", 0.5159, 0.5725, 0.6426], ["O", 0.3091, 0.8214, 0.0296], ["Al", 0.7032, 0.7092, 0.3465], ["Al", 0.3139, 0.5594, 0.3303], ["Al", 0.8921, 0.443, 0.8243], ["Al", 0.8735, 0.2634, 0.2791], ["Mg", 0.0508, 0.0759, 0.0893], ["Mg", 0.8668, 0.9931, 0.2305], ["O", 0.1255, 0.3863, 0.1445], ["O", 0.1357, 0.7756, 0.202]]}, "run_times": ["r²SCAN and HSE06 on the channel's crystal in our DFT code (4 atoms): 11 s on 16 vCPUs (Intel Xeon).", "melt and quench of the insulator on the channel with PET-MAD, 10 runs (309 atoms): 1,320 to 1,928 s each on 16 vCPUs (AMD EPYC).", "r²SCAN relaxation of the stack in our DFT code, 10 runs (399 atoms): 326 to 770 s each on 16 vCPUs (AMD EPYC, Intel Xeon).", "melt, quench and vibrations of the glass with PET-MAD, on its energy's gradient, 6 runs (120 atoms): 5,809 to 6,019 s each on 4 vCPUs (AMD EPYC).", "r²SCAN relaxation of the glass in our DFT code, 6 runs (120 atoms): 62 to 354 s each on 16 vCPUs (AMD EPYC, Intel Xeon).", "levels of the glass in our DFT code, once with HSE06 and twice with dielectric-dependent PBE0, 6 runs (120 atoms): 157 to 385 s each on 16 vCPUs (AMD EPYC, Intel Xeon)."]}